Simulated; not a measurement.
{"formula": "Rb4KCu3F12", "space_group": "I4/mmm", "property": "magnetic ground state among collinear orders", "method": {"name": "r²SCAN", "program": "dft", "known_error": "On insulators without a U in our tests, it told rightly whether a magnet has a net moment or is an antiferromagnet in 124 of 135, missed measured ordered moments by 0.4 μB on average, and gave an order to 9 of 22 that really have none. Its competing phases and elements may have used any of our builds. Put on one zero, their energies agreed within 0.13 meV per atom in nine of ten, but about one magnetic run in fifty ended in another state."}, "notes": ["The moments are spins alone, and a site's is that within a sphere whose radius is about 0.4 of its atom's shortest bond.", "A label such as Cu2 counts that element's sites, in the structure's order."], "caution": "Some of these results are doubtful; see the notes after them.", "values": {"magnetic_order": "antiferromagnetic", "kind_of_order_is_decided_in_this_method": true, "net_moment_μB_per_formula_unit": 0.0, "site_moments_μB": {"Cu2": [0.8, -0.8], "Cu1": [1.1, -1.1], "F4": [0.12, -0.12], "F3": [0.06, -0.06], "F2": [0.1, -0.1]}, "list_of_orders": [{"order": "parallel spins", "energy_meV_per_magnetic_atom": 0}, {"order": "the ground state's order (spins opposed in 1/3 of the Cu–Cu pairs at 4.23 Å and 2/3 at 5.98 Å)", "energy_meV_per_magnetic_atom": 0.9}, {"order": "spins opposed in 2/3 of the Cu–Cu pairs at 4.23 Å and half at 5.98 Å", "energy_meV_per_magnetic_atom": 12.9}, {"order": "spins opposed in half of the Cu–Cu pairs at 4.23 Å and half at 5.98 Å", "energy_meV_per_magnetic_atom": 17.7}, {"order": "spins opposed in all of the Cu–Cu pairs at 4.23 Å and none at 5.98 Å", "energy_meV_per_magnetic_atom": 59}]}, "structure": {"cell": {"a": 8.517, "c": 8.387}, "sites": [["Rb", "8f", 0.25, 0.25, 0.25], ["K", "2a", 0, 0, 0], ["Cu", "2b", 0, 0, 0.5], ["Cu", "4c", 0, 0.5, 0], ["F", "4d", 0, 0.5, 0.25], ["F", "4e", 0, 0, 0.2812], ["F", "8i", 0.2864, 0, 0], ["F", "8j", 0.267, 0.5, 0]], "relaxed_in": "r²SCAN", "starting_structure": "a calculated one from the Alexandria database"}, "ground_state": {"method": "r²SCAN", "program": "dft", "energy_above_hull_meV_per_atom": 6}, "notes_on_the_results": {"notes": ["By their coarse meshes of k-points, the list's energies can be several meV off.", "The crystal's relaxation began in space group Im-3m with 20 atoms in the primitive cell, and didn't keep that symmetry.", "Spins are opposed in all of the Cu2–Cu2 pairs at 4.19 Å and in none of the Cu1–Cu2 pairs at 4.26 Å. The spins form alternating (001) layers, 4.2 Å apart. In the usual cubic axes of the undistorted crystal, they are (100) layers. The pairs that F bridges at over 140° are Cu–F–Cu at 4.19 Å (180°), all opposed; and Cu–F–Cu at 4.26 Å (180°), all parallel.", "This is the lowest state found from seven collinear starts. The list's distances and energies, per Cu, are from rougher runs with fewer k-points, on the structure to which parallel spins first relaxed. With the two compared states relaxed and with the full k-points, this state lies 25 meV per Cu below parallel spins. The list leaves out further states, from +24 up. In the list, the states at 0, +0.9, +17.7 and +59 are metals.", "This order ends lower than in the list, after a relaxation that shifts atoms by up to 0.14 Å.", "Parallel spins gain 6.9 meV per Cu by a distortion that changes the crystal's symmetry, to which an opposed order led, and the comparison allows for that.", "Without a U, the gap in r²SCAN of a compound with moments on an open d shell can be several times too narrow."]}}